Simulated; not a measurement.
{"formula": "C2H8AsNO3", "space_group": "P2_1", "property": "electric field gradients and quadrupole couplings", "method": {"name": "r²SCAN+rVV10", "program": "dft", "known_error": "In our tests on 74 crystals, 83 quadrupole couplings of various elements lay typically 10% from the measured ones, and within 25% four times in five, though small ones can be far off."}, "notes": ["The gradients are for atoms at rest. Vzz is the tensor's principal value of largest size. A coupling is the size of eQVzz/h, for the isotope's tabulated quadrupole moment Q (Stone, IAEA, INDC(NDS)-0833, 2021). A site's number counts its element's sites in the structure's order.", "Our tests had no ²H, and no ¹⁴N in a molecule. Where water or a CH₃, NH₃ or NH₄ group turns, a measured coupling is an average, and can be far smaller.", "The remaining notes are on the crystal's structure and ground state.", "The gap in r²SCAN+rVV10 is typically 20 to 30% too narrow, by our tests."], "caution": "Some of these results are doubtful; see the notes after them.", "structure": {"cell": {"a": 4.681, "b": 18.615, "c": 6.097, "beta": 91.95}, "sites": [["C", "2a", 0.0286, 0, 0.3383], ["C", "2a", 0.0872, 0.452, 0.8429], ["C", "2a", 0.4664, 0.3733, 0.3058], ["C", "2a", 0.459, 0.815, 0.8568], ["H", "2a", 0.0444, 0.1076, 0.4094], ["H", "2a", -0.0043, 0.933, 0.8506], ["H", "2a", 0.0693, 0.3961, 0.786], ["H", "2a", 0.0954, 0.4936, 0.5151], ["H", "2a", 0.1081, 0.3296, 0.4111], ["H", "2a", 0.1918, 0.088, 0.1692], ["H", "2a", 0.1761, 0.5889, 0.8121], ["H", "2a", 0.2512, 0.9867, 0.3803], ["H", "2a", 0.2419, 0.8227, 0.9121], ["H", "2a", 0.315, 0.4639, 0.8755], ["H", "2a", 0.293, 0.7381, 0.6468], ["H", "2a", 0.3447, 0.2394, 0.3436], ["H", "2a", 0.3933, 0.3164, 0.0009], ["H", "2a", 0.4109, 0.8647, 0.5393], ["H", "2a", 0.4781, 0.6996, 0.859], ["H", "2a", 0.4721, 0.9253, 0.76], ["As", "2a", -0.0025, 0.7174, 0.2542], ["As", "2a", 0.5013, 0.1002, 0.7807], ["O", "2a", 0.033, 0.2495, 0.4833], ["O", "2a", 0.0729, 0.9642, 0.9677], ["O", "2a", 0.1346, 0.1259, 0.7084], ["O", "2a", 0.1691, 0.3762, 0.3438], ["O", "2a", 0.3675, 0.6901, 0.2857], ["O", "2a", 0.5066, 0.1091, 0.0607], ["N", "2a", 0.0194, 0.0765, 0.2701], ["N", "2a", 0.474, 0.7434, 0.7515]], "relaxed_in": "r²SCAN+rVV10", "starting_structure": "a measured one from the Crystallography Open Database"}, "values": {"sites": {"C1": {"Vzz_1e21_V_per_m2": 3.43, "asymmetry": 0.22}, "C2": {"Vzz_1e21_V_per_m2": 3.3, "asymmetry": 0.21}, "C3": {"Vzz_1e21_V_per_m2": 3.54, "asymmetry": 0.37}, "C4": {"Vzz_1e21_V_per_m2": 3.29, "asymmetry": 0.2}, "H1": {"Vzz_1e21_V_per_m2": 2.79, "asymmetry": 0.01, "isotope": "2H", "quadrupole_coupling_size_MHz": 0.193, "highest_NQR_line_MHz": 0.145}, "H2": {"Vzz_1e21_V_per_m2": 3.33, "asymmetry": 0.17, "isotope": "2H", "quadrupole_coupling_size_MHz": 0.23, "highest_NQR_line_MHz": 0.182}, "H3": {"Vzz_1e21_V_per_m2": 2.62, "asymmetry": 0.05, "isotope": "2H", "quadrupole_coupling_size_MHz": 0.181, "highest_NQR_line_MHz": 0.138}, "H4": {"Vzz_1e21_V_per_m2": 2.71, "asymmetry": 0.04, "isotope": "2H", "quadrupole_coupling_size_MHz": 0.187, "highest_NQR_line_MHz": 0.143}, "H5": {"Vzz_1e21_V_per_m2": 2.46, "asymmetry": 0.21, "isotope": "2H", "quadrupole_coupling_size_MHz": 0.17, "highest_NQR_line_MHz": 0.136}, "H6": {"Vzz_1e21_V_per_m2": 2.07, "asymmetry": 0.05, "isotope": "2H", "quadrupole_coupling_size_MHz": 0.143, "highest_NQR_line_MHz": 0.109}, "H7": {"Vzz_1e21_V_per_m2": 2.04, "asymmetry": 0.05, "isotope": "2H", "quadrupole_coupling_size_MHz": 0.141, "highest_NQR_line_MHz": 0.107}, "H8": {"Vzz_1e21_V_per_m2": 2.72, "asymmetry": 0.07, "isotope": "2H", "quadrupole_coupling_size_MHz": 0.188, "highest_NQR_line_MHz": 0.144}, "H9": {"Vzz_1e21_V_per_m2": 2.71, "asymmetry": 0.06, "isotope": "2H", "quadrupole_coupling_size_MHz": 0.187, "highest_NQR_line_MHz": 0.143}, "H10": {"Vzz_1e21_V_per_m2": 2.54, "asymmetry": 0.07, "isotope": "2H", "quadrupole_coupling_size_MHz": 0.176, "highest_NQR_line_MHz": 0.135}, "H11": {"Vzz_1e21_V_per_m2": 2.2, "asymmetry": 0.05, "isotope": "2H", "quadrupole_coupling_size_MHz": 0.152, "highest_NQR_line_MHz": 0.116}, "H12": {"Vzz_1e21_V_per_m2": 2.24, "asymmetry": 0.09, "isotope": "2H", "quadrupole_coupling_size_MHz": 0.155, "highest_NQR_line_MHz": 0.119}, "H13": {"Vzz_1e21_V_per_m2": 2.72, "asymmetry": 0.06, "isotope": "2H", "quadrupole_coupling_size_MHz": 0.188, "highest_NQR_line_MHz": 0.144}, "H14": {"Vzz_1e21_V_per_m2": 2.61, "asymmetry": 0.06, "isotope": "2H", "quadrupole_coupling_size_MHz": 0.18, "highest_NQR_line_MHz": 0.138}, "H15": {"Vzz_1e21_V_per_m2": 2.34, "asymmetry": 0.01, "isotope": "2H", "quadrupole_coupling_size_MHz": 0.162, "highest_NQR_line_MHz": 0.122}, "H16": {"Vzz_1e21_V_per_m2": 2.65, "asymmetry": 0.07, "isotope": "2H", "quadrupole_coupling_size_MHz": 0.183, "highest_NQR_line_MHz": 0.141}, "As1": {"Vzz_1e21_V_per_m2": -29.2, "asymmetry": 0.39, "Vzz_axis": "at 44° to its shortest bond (to O)", "isotope": "75As", "quadrupole_coupling_size_MHz": 220, "highest_NQR_line_MHz": 113}, "As2": {"Vzz_1e21_V_per_m2": -31.1, "asymmetry": 0.39, "Vzz_axis": "at 41° to its shortest bond (to O)", "isotope": "75As", "quadrupole_coupling_size_MHz": 234, "highest_NQR_line_MHz": 120}, "O1": {"Vzz_1e21_V_per_m2": 9.27, "asymmetry": 0.09, "isotope": "17O", "quadrupole_coupling_size_MHz": 5.74, "highest_NQR_line_MHz": 1.72}, "O2": {"Vzz_1e21_V_per_m2": -16.6, "asymmetry": 0.94, "isotope": "17O", "quadrupole_coupling_size_MHz": 10.3, "highest_NQR_line_MHz": 2.75}, "O3": {"Vzz_1e21_V_per_m2": 10.9, "asymmetry": 0.63, "isotope": "17O", "quadrupole_coupling_size_MHz": 6.73, "highest_NQR_line_MHz": 1.89}, "O4": {"Vzz_1e21_V_per_m2": 15.6, "asymmetry": 0.99, "isotope": "17O", "quadrupole_coupling_size_MHz": 9.67, "highest_NQR_line_MHz": 2.56}, "O5": {"Vzz_1e21_V_per_m2": 11.4, "asymmetry": 0.75, "isotope": "17O", "quadrupole_coupling_size_MHz": 7.04, "highest_NQR_line_MHz": 1.94}, "O6": {"Vzz_1e21_V_per_m2": 9.02, "asymmetry": 0.32, "isotope": "17O", "quadrupole_coupling_size_MHz": 5.59, "highest_NQR_line_MHz": 1.64}, "N1": {"Vzz_1e21_V_per_m2": 2.89, "asymmetry": 0.41, "isotope": "14N", "quadrupole_coupling_size_MHz": 1.43, "highest_NQR_line_MHz": 1.22}, "N2": {"Vzz_1e21_V_per_m2": 3.1, "asymmetry": 0.14, "isotope": "14N", "quadrupole_coupling_size_MHz": 1.53, "highest_NQR_line_MHz": 1.21}}}, "ground_state": {"method": "r²SCAN+rVV10", "program": "dft", "energy_above_hull_meV_per_atom": 114, "magnetic_order": "none"}, "notes_on_the_results": {"notes": ["By Löwdin's projections, As1's p orbital along the axis of Vzz holds 1.03 electrons, and the two across it 0.60 each on average; As2's p orbital along the axis of Vzz holds 1.02 electrons, and the two across it 0.59 each on average. These counts move charge from anions to cations, so they compare only between sites with like neighbours, and to about 0.03 electron. In our tests such counts followed large changes of a gradient, but not always those of about 10%.", "Where the asymmetry is near 1, Vzz's sign and axis say little."]}, "run_times": {"this_property": ["r²SCAN+rVV10 single point with electric field gradients (60 atoms, 84 k-points): 41 s on 16 vCPUs (AMD EPYC).", "r²SCAN+rVV10 single point (60 atoms, 84 k-points): 57 s on 16 vCPUs (AMD EPYC).", "Together these used 26 vCPU-minutes."]}}